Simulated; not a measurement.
{"material": "monolayer ZrNCl on PdTe₂", "family": "contacts to monolayer semiconductors", "design": {"channel": "ZrNCl", "contact": "PdTe2", "face": null}, "system": "monolayer ZrNCl on PdTe₂", "channel": "ZrNCl", "contact": "PdTe₂", "contact_structure": "1T", "contact_face": "(0001)", "method": "One unstrained sheet on a slab of the contact, relaxed in r²SCAN+rVV10 by our DFT code, with 0.1 eV of Gaussian smearing, from a structure that the learned potential PET-MAD had chosen and relaxed. The free sheet's HSE06 band edges, with spin–orbit shifts from r²SCAN in VASP, are placed by the electrostatic potential at the sheet's innermost atoms. The values are the cells' weighted mean.", "check_against_measurements": {"summary": "Against published spectra of 18 monolayers on clean conductors (such as those of Bruix et al.), hole barriers were 0.20 eV off (root mean square, and 0.64 at worst), and the change from one channel to another 0.13 eV off, while three monolayer transistors' electron barriers (Xing et al. and Liu et al.) were 0.16 to 0.63 eV under the calculated ones. The change from one contact to another is much less sure: in those spectra it was 0.23 eV off, no better than predicting no change (0.20), and in devices, mostly of thicker flakes that were calculated as one sheet, it was 0.34 eV off against 0.42, a gain that rests on one laboratory's series, with only 5 of 14 large calculated changes measured at half their size or more. One more measured contact gave no result, as its relaxation didn't settle. A later comparison, with one spectrum each of MoSSe, WSSe, PtTe₂, phosphorene, arsenene and PbI₂ (such as that of Sakano et al.), was worse: their hole barriers were 0.38 eV off (0.73 for phosphorene), and a change of channel 0.41 eV, against 0.73 for predicting none. Beyond those, only the dichalcogenides of Mo and W, PtSe₂, InSe and GaSe were compared. The other properties, the metallic compounds and most of the other contacts weren't.", "properties": {"electron barrier": {"bar": "missed, with an error of 0.23 eV in a change of contact in spectra, against 0.20 for predicting no change, though it met the bar in devices and, over all the spectra, for a change of channel", "least_change_taken_as_resolved": "0.45 eV"}, "hole barrier": {"bar": "missed, with an error of 0.23 eV in a change of contact in spectra, against 0.20 for predicting no change, though it met the bar in devices and, over all the spectra, for a change of channel", "least_change_taken_as_resolved": "0.45 eV"}}, "failed": {"a barrier's change between two contacts, against spectra": "an error in a change of 0.23 eV, against a bar of 0.40 and 0.20 for predicting no change, though it beat that against devices"}}, "limits": "This is an ideal, clean and static contact to an undoped sheet, unlike a metal that is evaporated straight onto one. The free sheet's edges are moved rigidly, which leaves out the contact's screening of the gap and the mixing of their states. Barriers read from transistors can be far lower. Only pure Fe, Co and Ni have spin, and no charge density wave is looked for, though a contact's free top layer can relax into one. The sheet can shift one thin slab's work function by up to about 0.3 eV.", "definitions": "The electron barrier is the sheet's conduction edge less the Fermi level, and the hole barrier the Fermi level less its valence edge. The spacing is between the two facing planes of atoms. The work of separation parts the two without letting either relax.", "free_sheet": {"structure": "β", "lattice_A": [3.604, 3.604], "ionisation_energy_eV": 7.379, "electron_affinity_eV": 4.498}, "values": {"electron_barrier_eV": 0.286, "hole_barrier_eV": 2.595, "work_function_of_slab_underside_eV": 4.788, "vacuum_level_change_on_adding_sheet_eV": 0.017, "rigid_work_of_separation_J_per_m2": 0.214, "spacing_between_outer_planes_A": 3.538}, "cells": [{"contact_thickness": "2 layers", "contact_strains": [0.0089, 0.0089], "area_A2": 101.22, "weight": 0.592, "values": {"electron_barrier_eV": 0.284, "hole_barrier_eV": 2.598, "work_function_of_slab_underside_eV": 4.789, "vacuum_level_change_on_adding_sheet_eV": 0.015, "rigid_work_of_separation_J_per_m2": 0.213, "spacing_between_outer_planes_A": 3.53}, "largest_force_eV_per_A": 0.002, "structure_from_learned_potential": {"cell_A": [[10.811, 0.0, 0.0], [-5.405, 9.363, 0.0], [0.0, 0.0, 31.746]], "symbols": ["Zr", "Zr", "N", "N", "Cl", "Cl", "Zr", "Zr", "N", "N", "Cl", "Cl", "Zr", "Zr", "N", "N", "Cl", "Cl", "Zr", "Zr", "N", "N", "Cl", "Cl", "Zr", "Zr", "N", "N", "Cl", "Cl", "Zr", "Zr", "N", "N", "Cl", "Cl", "Zr", "Zr", "N", "N", "Cl", "Cl", "Zr", "Zr", "N", "N", "Cl", "Cl", "Zr", "Zr", "N", "N", "Cl", "Cl", "Te", "Te", "Te", "Te", "Te", "Te", "Te", "Pd", "Pd", "Pd", "Pd", "Pd", "Pd", "Pd", "Te", "Te", "Te", "Te", "Te", "Te", "Te", "Te", "Te", "Te", "Te", "Te", "Te", "Te", "Pd", "Pd", "Pd", "Pd", "Pd", "Pd", "Pd", "Te", "Te", "Te", "Te", "Te", "Te", "Te"], "positions_A": [[4.574, 3.583, 22.945], [6.375, 4.621, 20.332], [4.572, 3.583, 20.771], [6.377, 4.62, 22.49], [4.572, 5.663, 24.746], [4.575, 5.67, 18.529], [2.772, 6.707, 22.945], [4.576, 7.745, 20.332], [2.772, 6.708, 20.77], [4.576, 7.745, 22.49], [2.77, 8.784, 24.745], [2.785, 8.79, 18.502], [0.972, 9.824, 22.943], [2.774, 10.862, 20.323], [0.972, 9.824, 20.764], [2.775, 10.861, 22.484], [0.971, 11.903, 24.746], [0.957, 11.906, 18.504], [8.179, 3.581, 22.944], [9.977, 4.622, 20.324], [8.178, 3.578, 20.767], [9.978, 4.622, 22.484], [8.177, 5.663, 24.746], [8.171, 5.655, 18.514], [6.379, 6.705, 22.947], [8.178, 7.745, 20.328], [6.379, 6.702, 20.775], [8.18, 7.746, 22.488], [6.376, 8.787, 24.746], [6.388, 8.777, 18.514], [4.578, 9.826, 22.944], [6.379, 10.867, 20.324], [4.58, 9.826, 20.767], [6.38, 10.867, 22.484], [4.573, 11.905, 24.744], [4.574, 11.904, 18.492], [11.782, 3.585, 22.942], [13.582, 4.626, 20.328], [11.78, 3.585, 20.764], [13.582, 4.624, 22.487], [11.778, 5.663, 24.745], [11.783, 5.675, 18.5], [9.98, 6.705, 22.943], [11.78, 7.744, 20.323], [9.98, 6.703, 20.766], [11.78, 7.744, 22.486], [9.979, 8.785, 24.746], [9.98, 8.781, 18.492], [8.182, 9.827, 22.944], [9.981, 10.866, 20.323], [8.182, 9.826, 20.766], [9.983, 10.864, 22.486], [8.177, 11.906, 24.745], [8.174, 11.914, 18.499], [-0.005, 0.006, 14.973], [3.883, 1.338, 14.972], [0.785, 4.014, 14.984], [-2.305, 6.711, 14.963], [7.735, 2.682, 14.972], [4.647, 5.349, 14.946], [1.54, 8.025, 14.968], [1.553, 1.788, 13.633], [5.418, 3.123, 13.613], [2.321, 5.798, 13.619], [-0.765, 8.479, 13.608], [-1.534, 4.466, 13.628], [6.184, 7.143, 13.613], [8.498, 0.45, 13.622], [-0.763, 2.237, 12.306], [3.096, 3.569, 12.296], [0.007, 6.246, 12.29], [-3.084, 8.93, 12.289], [6.963, 4.913, 12.291], [3.864, 7.586, 12.29], [6.189, 0.898, 12.283], [0.0, 0.0, 9.687], [3.861, 1.338, 9.687], [0.772, 4.012, 9.687], [-2.317, 6.688, 9.687], [7.722, 2.675, 9.687], [4.633, 5.35, 9.687], [1.544, 8.025, 9.687], [1.544, 1.783, 8.357], [5.406, 3.121, 8.357], [2.317, 5.796, 8.357], [-0.772, 8.471, 8.357], [-1.544, 4.458, 8.357], [6.178, 7.133, 8.357], [8.494, 0.446, 8.357], [-0.772, 2.229, 7.0], [3.089, 3.567, 7.0], [0.0, 6.242, 7.0], [-3.089, 8.917, 7.0], [6.95, 4.904, 7.0], [3.861, 7.579, 7.0], [6.178, 0.892, 7.0]]}, "structure_after_dft": {"cell_A": [[10.811, 0.0, 0.0], [-5.405, 9.363, 0.0], [0.0, 0.0, 31.746]], "symbols": ["Zr", "Zr", "N", "N", "Cl", "Cl", "Zr", "Zr", "N", "N", "Cl", "Cl", "Zr", "Zr", "N", "N", "Cl", "Cl", "Zr", "Zr", "N", "N", "Cl", "Cl", "Zr", "Zr", "N", "N", "Cl", "Cl", "Zr", "Zr", "N", "N", "Cl", "Cl", "Zr", "Zr", "N", "N", "Cl", "Cl", "Zr", "Zr", "N", "N", "Cl", "Cl", "Zr", "Zr", "N", "N", "Cl", "Cl", "Te", "Te", "Te", "Te", "Te", "Te", "Te", "Pd", "Pd", "Pd", "Pd", "Pd", "Pd", "Pd", "Te", "Te", "Te", "Te", "Te", "Te", "Te", "Te", "Te", "Te", "Te", "Te", "Te", "Te", "Pd", "Pd", "Pd", "Pd", "Pd", "Pd", "Pd", "Te", "Te", "Te", "Te", "Te", "Te", "Te"], "positions_A": [[4.572, 3.581, 22.9], [6.375, 4.621, 20.285], [4.57, 3.582, 20.733], [6.375, 4.62, 22.448], [4.573, 5.662, 24.704], [4.573, 5.671, 18.494], [2.77, 6.705, 22.9], [4.576, 7.744, 20.284], [2.771, 6.707, 20.732], [4.575, 7.744, 22.448], [2.771, 8.784, 24.703], [2.784, 8.79, 18.47], [0.97, 9.824, 22.898], [2.773, 10.863, 20.277], [0.97, 9.824, 20.726], [2.773, 10.862, 22.444], [0.971, 11.902, 24.703], [0.955, 11.906, 18.472], [8.178, 3.58, 22.899], [9.978, 4.622, 20.277], [8.177, 3.578, 20.73], [9.978, 4.622, 22.444], [8.178, 5.662, 24.703], [8.171, 5.648, 18.478], [6.377, 6.703, 22.902], [8.179, 7.743, 20.28], [6.378, 6.702, 20.736], [8.179, 7.744, 22.446], [6.377, 8.785, 24.703], [6.389, 8.774, 18.477], [4.575, 9.825, 22.899], [6.377, 10.865, 20.277], [4.577, 9.826, 20.729], [6.378, 10.866, 22.444], [4.574, 11.904, 24.702], [4.573, 11.902, 18.461], [11.78, 3.583, 22.898], [13.581, 4.625, 20.282], [11.779, 3.583, 20.728], [13.581, 4.624, 22.446], [11.779, 5.663, 24.703], [11.783, 5.673, 18.466], [9.98, 6.703, 22.898], [11.781, 7.744, 20.276], [9.98, 6.702, 20.728], [11.779, 7.744, 22.444], [9.98, 8.784, 24.703], [9.98, 8.78, 18.461], [8.179, 9.824, 22.898], [9.979, 10.865, 20.276], [8.179, 9.824, 20.728], [9.98, 10.864, 22.444], [8.177, 11.904, 24.703], [8.173, 11.913, 18.467], [-0.016, 0.002, 14.942], [3.869, 1.33, 14.947], [0.774, 4.007, 14.955], [-2.313, 6.704, 14.938], [7.727, 2.675, 14.945], [4.635, 5.34, 14.92], [1.532, 8.02, 14.944], [1.544, 1.781, 13.595], [5.408, 3.114, 13.58], [2.312, 5.792, 13.586], [-0.772, 8.472, 13.576], [-1.543, 4.459, 13.594], [6.176, 7.136, 13.582], [8.489, 0.444, 13.586], [-0.773, 2.229, 12.272], [3.087, 3.561, 12.266], [-0.002, 6.239, 12.262], [-3.091, 8.921, 12.262], [6.954, 4.903, 12.265], [3.855, 7.578, 12.264], [6.178, 0.889, 12.256], [0.0, 0.0, 9.818], [3.861, 1.338, 9.818], [0.772, 4.012, 9.818], [-2.317, 6.688, 9.818], [7.722, 2.675, 9.818], [4.633, 5.35, 9.818], [1.544, 8.025, 9.818], [1.544, 1.783, 8.494], [5.406, 3.121, 8.494], [2.317, 5.796, 8.494], [-0.772, 8.471, 8.494], [-1.544, 4.458, 8.494], [6.178, 7.133, 8.494], [8.494, 0.446, 8.494], [-0.772, 2.229, 7.135], [3.089, 3.567, 7.135], [0.0, 6.242, 7.135], [-3.089, 8.917, 7.135], [6.95, 4.904, 7.135], [3.861, 7.579, 7.135], [6.178, 0.892, 7.135]]}}, {"contact_thickness": "2 layers", "contact_strains": [-0.0129, -0.0129], "area_A2": 179.94, "weight": 0.408, "values": {"electron_barrier_eV": 0.29, "hole_barrier_eV": 2.592, "work_function_of_slab_underside_eV": 4.788, "vacuum_level_change_on_adding_sheet_eV": 0.021, "rigid_work_of_separation_J_per_m2": 0.215, "spacing_between_outer_planes_A": 3.549}, "largest_force_eV_per_A": 0.02, "structure_from_learned_potential": {"cell_A": [[14.415, 0.0, 0.0], [-7.207, 12.483, 0.0], [0.0, 0.0, 32.066]], "symbols": ["Zr", "Zr", "N", "N", "Cl", "Cl", "Zr", "Zr", "N", "N", "Cl", "Cl", "Zr", "Zr", "N", "N", "Cl", "Cl", "Zr", "Zr", "N", "N", "Cl", "Cl", "Zr", "Zr", "N", "N", "Cl", "Cl", "Zr", "Zr", "N", "N", "Cl", "Cl", "Zr", "Zr", "N", "N", "Cl", "Cl", "Zr", "Zr", "N", "N", "Cl", "Cl", "Zr", "Zr", "N", "N", "Cl", "Cl", "Zr", "Zr", "N", "N", "Cl", "Cl", "Zr", "Zr", "N", "N", "Cl", "Cl", "Zr", "Zr", "N", "N", "Cl", "Cl", "Zr", "Zr", "N", "N", "Cl", "Cl", "Zr", "Zr", "N", "N", "Cl", "Cl", "Zr", "Zr", "N", "N", "Cl", "Cl", "Zr", "Zr", "N", "N", "Cl", "Cl", "Te", "Te", "Te", "Te", "Te", "Te", "Te", "Te", "Te", "Te", "Te", "Te", "Te", "Pd", "Pd", "Pd", "Pd", "Pd", "Pd", "Pd", "Pd", "Pd", "Pd", "Pd", "Pd", "Pd", "Te", "Te", "Te", "Te", "Te", "Te", "Te", "Te", "Te", "Te", "Te", "Te", "Te", "Te", "Te", "Te", "Te", "Te", "Te", "Te", "Te", "Te", "Te", "Te", "Te", "Te", "Pd", "Pd", "Pd", "Pd", "Pd", "Pd", "Pd", "Pd", "Pd", "Pd", "Pd", "Pd", "Pd", "Te", "Te", "Te", "Te", "Te", "Te", "Te", "Te", "Te", "Te", "Te", "Te", "Te"], "positions_A": [[8.542, 6.759, 23.256], [10.344, 7.798, 20.635], [8.543, 6.758, 21.077], [10.344, 7.798, 22.796], [8.54, 8.836, 25.058], [8.529, 8.838, 18.812], [6.739, 9.876, 23.261], [8.536, 10.917, 20.642], [6.736, 9.875, 21.086], [8.541, 10.916, 22.802], [6.74, 11.958, 25.064], [6.727, 11.956, 18.839], [4.938, 13.002, 23.269], [6.738, 14.04, 20.651], [4.937, 13.0, 21.098], [6.742, 14.041, 22.81], [4.937, 15.086, 25.065], [4.944, 15.075, 18.842], [3.138, 16.127, 23.263], [4.942, 17.162, 20.644], [3.14, 16.125, 21.09], [4.942, 17.165, 22.804], [3.134, 18.206, 25.06], [3.148, 18.2, 18.815], [12.148, 6.763, 23.256], [13.947, 7.804, 20.636], [12.149, 6.762, 21.078], [13.949, 7.803, 22.797], [12.142, 8.841, 25.057], [12.145, 8.844, 18.803], [10.343, 9.879, 23.254], [12.141, 10.923, 20.635], [10.342, 9.878, 21.076], [12.141, 10.922, 22.796], [10.34, 11.96, 25.059], [10.335, 11.958, 18.813], [8.543, 13.0, 23.261], [10.339, 14.041, 20.637], [8.541, 12.996, 21.086], [10.341, 14.042, 22.799], [8.543, 15.085, 25.061], [8.539, 15.069, 18.821], [6.744, 16.125, 23.262], [8.542, 17.163, 20.637], [6.744, 16.121, 21.087], [8.545, 17.165, 22.799], [6.74, 18.207, 25.059], [6.747, 18.196, 18.816], [15.75, 6.762, 23.256], [17.548, 7.802, 20.638], [15.749, 6.761, 21.077], [17.551, 7.799, 22.8], [15.744, 8.839, 25.06], [15.744, 8.854, 18.817], [13.944, 9.884, 23.256], [15.745, 10.926, 20.646], [13.943, 9.884, 21.078], [15.744, 10.923, 22.805], [13.938, 11.962, 25.06], [13.95, 11.979, 18.818], [12.142, 13.004, 23.256], [13.944, 14.045, 20.64], [12.142, 13.003, 21.078], [13.942, 14.044, 22.801], [12.14, 15.084, 25.059], [12.148, 15.086, 18.806], [10.344, 16.124, 23.256], [12.144, 17.163, 20.632], [10.344, 16.121, 21.076], [12.144, 17.162, 22.796], [10.342, 18.203, 25.058], [10.339, 18.204, 18.804], [19.352, 6.758, 23.256], [21.152, 7.797, 20.638], [19.35, 6.758, 21.077], [21.154, 7.794, 22.799], [19.35, 8.834, 25.062], [19.338, 8.847, 18.825], [17.547, 9.88, 23.263], [19.348, 10.92, 20.652], [17.545, 9.882, 21.089], [19.351, 10.917, 22.81], [17.544, 11.96, 25.066], [17.548, 11.972, 18.844], [15.745, 13.006, 23.264], [17.55, 14.044, 20.654], [15.746, 13.006, 21.09], [17.549, 14.044, 22.812], [15.741, 15.085, 25.063], [15.761, 15.09, 18.831], [13.945, 16.125, 23.257], [15.75, 17.162, 20.64], [13.947, 16.125, 21.079], [15.748, 17.162, 22.801], [13.943, 18.201, 25.058], [13.948, 18.206, 18.807], [0.007, 0.018, 15.234], [3.882, 0.97, 15.259], [1.11, 3.858, 15.251], [-1.666, 6.722, 15.267], [-4.428, 9.611, 15.27], [7.756, 1.909, 15.244], [4.993, 4.8, 15.26], [2.236, 7.68, 15.255], [-0.543, 10.553, 15.264], [11.636, 2.882, 15.228], [8.863, 5.756, 15.257], [6.115, 8.643, 15.249], [3.341, 11.518, 15.225], [1.669, 1.613, 13.843], [5.543, 2.562, 13.847], [2.779, 5.445, 13.847], [0.006, 8.318, 13.86], [-2.766, 11.205, 13.864], [9.418, 3.519, 13.839], [6.656, 6.4, 13.849], [3.894, 9.278, 13.837], [1.111, 12.156, 13.842], [-1.11, 4.489, 13.845], [-3.881, 7.364, 13.865], [7.773, 10.249, 13.85], [12.202, 0.644, 13.826], [-0.548, 2.254, 12.462], [3.332, 3.21, 12.467], [0.559, 6.086, 12.475], [-2.214, 8.964, 12.491], [-4.978, 11.852, 12.479], [7.202, 4.164, 12.467], [4.443, 7.039, 12.466], [1.667, 9.914, 12.472], [6.099, 0.32, 12.476], [11.083, 5.13, 12.476], [8.321, 8.006, 12.48], [5.557, 10.883, 12.462], [9.975, 1.28, 12.461], [0.0, 0.0, 9.789], [3.881, 0.96, 9.789], [1.109, 3.841, 9.789], [-1.663, 6.722, 9.789], [-4.435, 9.603, 9.789], [7.762, 1.92, 9.789], [4.99, 4.801, 9.789], [2.218, 7.682, 9.789], [-0.554, 10.563, 9.789], [11.643, 2.881, 9.789], [8.87, 5.762, 9.789], [6.098, 8.642, 9.789], [3.326, 11.523, 9.789], [1.663, 1.6, 8.411], [5.544, 2.561, 8.411], [2.772, 5.442, 8.411], [0.0, 8.322, 8.411], [-2.772, 11.203, 8.411], [9.425, 3.521, 8.411], [6.653, 6.402, 8.411], [3.881, 9.282, 8.411], [1.109, 12.163, 8.411], [-1.109, 4.481, 8.411], [-3.881, 7.362, 8.411], [7.762, 10.243, 8.411], [12.197, 0.64, 8.411], [-0.554, 2.241, 7.0], [3.326, 3.201, 7.0], [0.554, 6.082, 7.0], [-2.218, 8.962, 7.0], [-4.99, 11.843, 7.0], [7.207, 4.161, 7.0], [4.435, 7.042, 7.0], [1.663, 9.923, 7.0], [6.098, 0.32, 7.0], [11.088, 5.121, 7.0], [8.316, 8.002, 7.0], [5.544, 10.883, 7.0], [9.979, 1.28, 7.0]]}, "structure_after_dft": {"cell_A": [[14.415, 0.0, 0.0], [-7.207, 12.483, 0.0], [0.0, 0.0, 32.066]], "symbols": ["Zr", "Zr", "N", "N", "Cl", "Cl", "Zr", "Zr", "N", "N", "Cl", "Cl", "Zr", "Zr", "N", "N", "Cl", "Cl", "Zr", "Zr", "N", "N", "Cl", "Cl", "Zr", "Zr", "N", "N", "Cl", "Cl", "Zr", "Zr", "N", "N", "Cl", "Cl", "Zr", "Zr", "N", "N", "Cl", "Cl", "Zr", "Zr", "N", "N", "Cl", "Cl", "Zr", "Zr", "N", "N", "Cl", "Cl", "Zr", "Zr", "N", "N", "Cl", "Cl", "Zr", "Zr", "N", "N", "Cl", "Cl", "Zr", "Zr", "N", "N", "Cl", "Cl", "Zr", "Zr", "N", "N", "Cl", "Cl", "Zr", "Zr", "N", "N", "Cl", "Cl", "Zr", "Zr", "N", "N", "Cl", "Cl", "Zr", "Zr", "N", "N", "Cl", "Cl", "Te", "Te", "Te", "Te", "Te", "Te", "Te", "Te", "Te", "Te", "Te", "Te", "Te", "Pd", "Pd", "Pd", "Pd", "Pd", "Pd", "Pd", "Pd", "Pd", "Pd", "Pd", "Pd", "Pd", "Te", "Te", "Te", "Te", "Te", "Te", "Te", "Te", "Te", "Te", "Te", "Te", "Te", "Te", "Te", "Te", "Te", "Te", "Te", "Te", "Te", "Te", "Te", "Te", "Te", "Te", "Pd", "Pd", "Pd", "Pd", "Pd", "Pd", "Pd", "Pd", "Pd", "Pd", "Pd", "Pd", "Pd", "Te", "Te", "Te", "Te", "Te", "Te", "Te", "Te", "Te", "Te", "Te", "Te", "Te"], "positions_A": [[8.542, 6.761, 23.199], [10.344, 7.8, 20.576], [8.542, 6.761, 21.028], [10.344, 7.8, 22.743], [8.542, 8.837, 25.004], [8.53, 8.837, 18.769], [6.738, 9.877, 23.204], [8.538, 10.918, 20.583], [6.735, 9.877, 21.037], [8.54, 10.918, 22.748], [6.743, 11.959, 25.01], [6.725, 11.953, 18.794], [4.938, 13.003, 23.213], [6.74, 14.04, 20.592], [4.938, 13.002, 21.049], [6.742, 14.043, 22.756], [4.941, 15.088, 25.011], [4.949, 15.074, 18.797], [3.138, 16.128, 23.207], [4.943, 17.164, 20.585], [3.141, 16.128, 21.04], [4.943, 17.167, 22.751], [3.137, 18.207, 25.005], [3.151, 18.2, 18.773], [12.148, 6.764, 23.199], [13.948, 7.804, 20.577], [12.149, 6.763, 21.03], [13.949, 7.805, 22.744], [12.145, 8.842, 25.003], [12.146, 8.844, 18.762], [10.343, 9.88, 23.198], [12.143, 10.924, 20.576], [10.342, 9.88, 21.028], [12.142, 10.924, 22.744], [10.344, 11.962, 25.004], [10.335, 11.956, 18.769], [8.544, 13.0, 23.204], [10.342, 14.041, 20.576], [8.542, 12.997, 21.036], [10.342, 14.044, 22.744], [8.546, 15.086, 25.006], [8.541, 15.064, 18.772], [6.745, 16.125, 23.205], [8.543, 17.163, 20.576], [6.746, 16.122, 21.037], [8.546, 17.166, 22.744], [6.744, 18.208, 25.004], [6.748, 18.196, 18.772], [15.75, 6.762, 23.198], [17.548, 7.804, 20.578], [15.748, 6.762, 21.028], [17.55, 7.802, 22.746], [15.747, 8.841, 25.005], [15.744, 8.857, 18.774], [13.944, 9.884, 23.2], [15.746, 10.928, 20.587], [13.944, 9.886, 21.03], [15.745, 10.926, 22.752], [13.941, 11.965, 25.005], [13.951, 11.98, 18.774], [12.143, 13.004, 23.199], [13.947, 14.047, 20.58], [12.144, 13.004, 21.028], [13.943, 14.047, 22.747], [12.142, 15.086, 25.002], [12.151, 15.086, 18.76], [10.345, 16.124, 23.197], [12.145, 17.164, 20.57], [10.345, 16.122, 21.025], [12.144, 17.164, 22.74], [10.345, 18.204, 25.002], [10.339, 18.204, 18.759], [19.351, 6.759, 23.198], [21.152, 7.8, 20.577], [19.349, 6.761, 21.026], [21.153, 7.797, 22.745], [19.352, 8.836, 25.006], [19.333, 8.851, 18.777], [17.547, 9.881, 23.206], [19.349, 10.923, 20.593], [17.545, 9.884, 21.04], [19.351, 10.92, 22.757], [17.547, 11.962, 25.011], [17.548, 11.978, 18.799], [15.745, 13.007, 23.207], [17.552, 14.046, 20.596], [15.747, 13.01, 21.041], [17.55, 14.046, 22.759], [15.744, 15.088, 25.008], [15.766, 15.094, 18.784], [13.945, 16.127, 23.199], [15.752, 17.165, 20.58], [13.948, 16.128, 21.028], [15.749, 17.165, 22.747], [13.945, 18.203, 25.002], [13.948, 18.209, 18.761], [0.005, 0.014, 15.21], [3.88, 0.968, 15.235], [1.105, 3.854, 15.225], [-1.672, 6.719, 15.235], [-4.433, 9.608, 15.24], [7.75, 1.908, 15.22], [4.986, 4.798, 15.236], [2.227, 7.673, 15.232], [-0.551, 10.552, 15.233], [11.627, 2.881, 15.205], [8.857, 5.756, 15.233], [6.11, 8.638, 15.225], [3.333, 11.513, 15.204], [1.666, 1.61, 13.816], [5.539, 2.56, 13.818], [2.774, 5.441, 13.817], [0.0, 8.316, 13.827], [-2.771, 11.203, 13.83], [9.413, 3.519, 13.812], [6.65, 6.397, 13.82], [3.887, 9.273, 13.815], [1.106, 12.155, 13.814], [-1.114, 4.485, 13.815], [-3.886, 7.362, 13.831], [7.767, 10.245, 13.82], [12.197, 0.64, 13.803], [-0.552, 2.247, 12.449], [3.328, 3.205, 12.449], [0.555, 6.082, 12.454], [-2.219, 8.961, 12.468], [-4.984, 11.848, 12.459], [7.198, 4.16, 12.45], [4.438, 7.035, 12.449], [1.664, 9.912, 12.456], [6.094, 0.318, 12.456], [11.08, 5.126, 12.457], [8.316, 8.001, 12.459], [5.55, 10.878, 12.45], [9.972, 1.278, 12.448], [0.0, 0.0, 9.943], [3.881, 0.96, 9.943], [1.109, 3.841, 9.943], [-1.663, 6.722, 9.943], [-4.435, 9.603, 9.943], [7.762, 1.92, 9.943], [4.99, 4.801, 9.943], [2.218, 7.682, 9.943], [-0.554, 10.563, 9.943], [11.643, 2.881, 9.943], [8.87, 5.762, 9.943], [6.098, 8.642, 9.943], [3.326, 11.523, 9.943], [1.663, 1.6, 8.578], [5.544, 2.561, 8.578], [2.772, 5.442, 8.578], [0.0, 8.322, 8.578], [-2.772, 11.203, 8.578], [9.425, 3.521, 8.578], [6.653, 6.402, 8.578], [3.881, 9.282, 8.578], [1.109, 12.163, 8.578], [-1.109, 4.481, 8.578], [-3.881, 7.362, 8.578], [7.762, 10.243, 8.578], [12.197, 0.64, 8.578], [-0.554, 2.241, 7.17], [3.326, 3.201, 7.17], [0.554, 6.082, 7.17], [-2.218, 8.962, 7.17], [-4.99, 11.843, 7.17], [7.207, 4.161, 7.17], [4.435, 7.042, 7.17], [1.663, 9.923, 7.17], [6.098, 0.32, 7.17], [11.088, 5.121, 7.17], [8.316, 8.002, 7.17], [5.544, 10.883, 7.17], [9.979, 1.28, 7.17]]}}], "notes_on_the_results": {"notes": ["in the slab's own method the sheet's conduction edge lies at +0.03 eV from the Fermi level, so with 0.1 eV of smearing electrons enter that band and hold the Fermi level there; the electron barrier uses HSE06's edge with its spin–orbit shift, which lies at +0.26 eV from that one"]}, "run_times": ["starting structure from the learned potential PET-MAD, 2 runs (96 to 174 atoms): 36 to 103 s each on 16 vCPUs (AMD EPYC).", "r²SCAN+rVV10 relaxation in our DFT code, 2 runs (96 to 174 atoms): 316 to 2,824 s each on 60 vCPUs (AMD EPYC, Intel Xeon).", "r²SCAN+rVV10 single point in our DFT code, 2 runs (96 to 174 atoms): 236 to 266 s each on 60 vCPUs (AMD EPYC).", "r²SCAN+rVV10 single points on the whole and its two parts in our DFT code, 2 runs (96 to 174 atoms): 95 to 508 s each on 60 vCPUs (AMD EPYC)."]}